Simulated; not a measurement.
{"formula": "SrMn(AsO4)2", "space_group": "C2/m", "property": "dielectric response", "method": {"name": "r²SCAN+U (U = 1.7 eV on Mn) finite displacements for the vibrations and the Born charges, by forces and Berry phases, and HSE06 perturbation theory for the electronic permittivity, at 0 K, in its magnetic order and averaged over that order's domains", "program": "dft", "known_error": "In our tests of this method on magnetic insulators in which HSE06 gave a value, most of them with a U, the electronic permittivity was typically 5% from the measured one (12 crystals, whose mean errors reached 10%), and the static one typically 7% (15, many measured at room temperature, whose mean errors reached 21%)."}, "notes": ["Perturbation theory here doesn't take r²SCAN with spin, so the electronic permittivity is HSE06's, on the same structure.", "The indices and the reflectance, at normal incidence, hold well below the gap and above the vibrations, and the polarisability is by Clausius and Mossotti's relation. A single permittivity is a mean over directions, and the single index and the reflectance follow from the mean electronic permittivity. The principal indices are listed lowest first, and the birefringence is their spread.", "Tensors have x along a and y in the plane of a and b, and a Born tensor is that of the atom at its site's listed position, with a row for each direction of the field. An element's sites are numbered in the structure's order.", "The listed frequencies are harmonic, at Γ and transverse, with each degenerate set given once. Stability away from Γ wasn't calculated.", "The remaining notes are on the crystal's structure and ground state.", "In our tests on oxides, the gap in r²SCAN with a U missed measured ones by 0.5 eV on average, and was about as often too wide as too narrow.", "r²SCAN+U can choose the wrong magnetic order, or give one to a crystal that really has none."], "caution": "Some of these results are doubtful; see the notes after them.", "structure": {"cell": {"a": 8.001, "b": 5.353, "c": 7.369, "beta": 93.81}, "sites": [["Sr", "2a", 0, 0, 0], ["Mn", "2c", 0, 0, 0.5], ["As", "4i", 0.3694, 0, 0.7036], ["O", "4i", 0.2325, 0, 0.5203], ["O", "4i", 0.3058, 0, 0.9128], ["O", "8j", 0.0046, 0.2423, 0.3104]], "relaxed_in": "r²SCAN+U (U = 1.7 eV on Mn)", "starting_structure": "a calculated one from the Alexandria database"}, "values": {"static_permittivity": null, "electronic_permittivity": 3.7, "ionic_permittivity": null, "refractive_index": 1.92, "principal_refractive_indices": [1.854, 1.939, 1.978], "birefringence": 0.124, "reflectance_below_the_gap": 0.1, "electronic_polarisability_Å3_per_formula_unit": 17.8, "static_permittivity_tensor": null, "electronic_permittivity_tensor": [[3.75, 0, -0.06], [0, 3.91, 0], [-0.06, 0, 3.45]], "born_charges_e": [{"site": "Sr", "mean": 2.68, "tensor": [[2.42, 0, 0.02], [0, 2.18, 0], [-0.48, 0, 3.43]]}, {"site": "Mn", "mean": 4.24, "tensor": [[4.89, 0, -1.21], [0, 4.72, 0], [0.77, 0, 3.1]]}, {"site": "As", "mean": 4.12, "tensor": [[4.25, 0, 1.12], [0, 4.91, 0], [-0.61, 0, 3.19]]}, {"site": "O1", "mean": -1.85, "tensor": [[-3.4, 0, -1.22], [0, -1.0, 0], [-0.66, 0, -1.16]]}, {"site": "O2", "mean": -1.74, "tensor": [[-1.7, 0, 0.17], [0, -1.45, 0], [0.55, 0, -2.06]]}, {"site": "O3", "mean": -1.99, "tensor": [[-1.4, -0.86, 0.27], [-0.87, -2.96, 0.88], [0.29, 0.67, -1.62]]}], "infrared_active_frequencies_cm-1": [33, 99, 162, 164, 222, 223, 303, 310, 338, 358, 381, 482, 495, 568, 713, 770, 847, 881], "permittivity_that_each_adds": null, "other_optical_frequencies_cm-1": [133, 142, 171, 196, 280, 321, 372, 392, 425, 448, 545, 759, 810, 874, 922], "highest_polar_longitudinal_frequency_cm-1": 937}, "ground_state": {"method": "r²SCAN+U", "program": "dft", "energy_above_hull_meV_per_atom": 32, "magnetic_order": "antiferromagnetic"}, "notes_on_the_results": {"notes": ["The static permittivity is too unsure to count as a result. It rests on a polar vibration so soft, at 33 cm⁻¹, that a small error in the forces would change it by more than a fifth. As calculated, the static permittivity would be 56.7 along b, and from 7.13 to 9.78 in the plane of a and c, with a mean of 24.5. The polar vibrations' mean frequency, weighted by what each adds and taken over inverse squares, is only roughly 38 cm⁻¹.", "The lowest optical vibration's kinetic energy is 63% Sr and 30% O, and the highest one's 79% O and 21% As.", "The structure's symmetry forbids piezoelectricity.", "For comparison, the crystal was relaxed again and calculated wholly in PBEsol, with a U of 3.9 eV on Mn. Its volume there is 0.3% smaller. Its gap on the k-mesh is then 1.69 eV. That gives a mean electronic permittivity of 4.37 and no firm static one, with the lowest vibration at 11i cm⁻¹. That relaxation, and any run in PBEsol with phonons or Berry phases, count in this record's times, but not in its values."]}, "run_times": {"this_property": ["r²SCAN+U finite-difference Γ-point phonons with their ground state (24 atoms, 54 k-points, spin-polarised): 14 min on 16 vCPUs (Intel Xeon).", "r²SCAN+U single point with Berry-phase polarisation, 37 runs (24 atoms, 96 k-points, spin-polarised): 22 s to 1.9 min each on 16 vCPUs, summing to 35 min.", "HSE06 single point (24 atoms, 16 k-points, spin-polarised): 1.9 min on 16 vCPUs (Intel Xeon).", "HSE06 DFPT permittivity and Born charges with their ground state (24 atoms, 16 k-points, further k-points of its own for the field's response, spin-polarised): 12 min on 32 vCPUs (Intel Xeon).", "PBEsol+U single point, 2 runs (24 atoms, spin-polarised): 14 s (45 k-points) and 33 s (128 k-points) on 16 vCPUs (Intel Xeon).", "PBEsol+U relaxation (24 atoms, 45 k-points, spin-polarised, 6 steps): 10 s on 16 vCPUs (AMD EPYC).", "PBEsol+U single point with band energies, 3 runs (24 atoms, 128 k-points, spin-polarised): from 32 s (bands at 15 k-points) to 60 s (bands at 147 k-points) on 16 vCPUs, summing to 2.4 min.", "PBEsol+U DFPT Γ-point phonons, permittivity and Born charges with their ground state (24 atoms, 54 k-points, further k-points of its own for the field's response, spin-polarised): 2.9 min on 16 vCPUs (Intel Xeon).", "PBEsol+U DFPT Γ-point phonons with their ground state (24 atoms, 225 k-points, spin-polarised): 14 min on 16 vCPUs (Intel Xeon).", "Together these used 25 vCPU-hours."]}}